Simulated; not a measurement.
{"material": "amorphous Ti₀.₈Y₀.₂O₁.₉ on monolayer WSe₂", "family": "amorphous insulators on monolayer channels", "design": {"channel": "WSe2", "host": "Ti", "guest": "Y", "share": 0.2, "nitrogen": 0}, "what": "one periodic stack of amorphous Ti₀.₈Y₀.₂O₁.₉ and monolayer WSe₂, with two interfaces", "formula": "Ti32W12Y8H8O80Se24", "method": "A stack is periodic, with one perfect trigonal prismatic sheet of 12 formula units between the two faces of a film of the insulator. The film was melted and quenched alone by the learned potential PET-MAD, with every mass set to 25 u, and four hydrogens on each face, which extra anions balance (two H₂O in an oxide). Restraints kept it within 21 Å, the anions apart, and each hydrogen on an anion near its face. That potential, with D3's dispersion, laid the sheet on the film and set the stack's height. Then r²SCAN+rVV10 relaxed its atoms for up to about eight steps at Γ, and r²SCAN at one other k-point lined up the sheet and the film's middle by the potentials at their atoms. The insulator's edges are medians over 6 cells of the glass alone, which PET-MAD quenched and r²SCAN relaxed. They are from PBE0 with 1/ε∞ of exact exchange, in one snapshot of PET-MAD's zero-point and 300 K vibrations. The sheet is cut from the 2H crystal, as r²SCAN+rVV10 relaxes that. Its edges are the free sheet's in HSE06, each moved as spin–orbit coupling moves r²SCAN's. The code is our DFT code, but for the crystal, the spin–orbit shifts and the glass's ε∞, which are VASP's.", "check_against_measurements": {"summary": "This method failed its check, against 20 barriers for holes by photoemission on MoS₂ and WS₂ of one or more layers. A change of insulator was 1.31 eV off (root mean square), where 0.5 was allowed and predicting no change gives 1.28. The values were 1.0 eV off, and the worst, one each of TiO₂ and ZnO, 2.5 eV. Three changes of channel on silica were 0.95 eV off, against 0.57. Six conduction edges by internal photoemission were from 0.4 eV too low to 1.4 eV too high. These figures are from before hydrogen was tethered to the anions in the melt. The channel's gap, which the barrier for electrons subtracts, is unchecked, as are the density, the permittivity and the bonds.", "properties": {}}, "caveats": ["The barriers rest on the dipoles of the film's faces, which the potential and the assumed amount of hydrogen set, and the standard errors leave that out. The potential feels no long-range field, and nothing keeps a film unpolarised. So a stack's barriers are for the film's middle, between faces whose own can differ by 2 eV. An insulator that is grown on a sheet may meet it quite differently, and its screening of the sheet's gap isn't included.", "A stack has a gap if r²SCAN gives it over 0.3 eV at its one k-point. The others are averaged in, and the mean is unsound if they are the majority.", "By our own rule, a cell is partly crystallised if its cations' strongest Bragg peak is over half a perfect crystal's. Glassy ones have 0.15 to 0.4 of it, and some lie between.", "The hybrid's gaps of these glasses can miss those of real films by about 2 eV either way. Silica's is 9.9 eV against a measured 8.9 (Afanas'ev and Stesmans, 2000).", "The quick quench leaves defects in some films, such as molecules of water, or silicon with under four anions."], "this_stack": {"electron_barrier_ev": 0.215, "hole_barrier_ev": 2.952, "r2scan_gap_at_one_k_point_ev": 1.519}, "mean_of_all_stacks": {"electron_barrier_ev": 0.251, "hole_barrier_ev": 2.912, "percent_with_a_gap": 100.0}, "partly_crystallised": false, "strongest_bragg_peak_of_the_cations": 0.283, "closest_pair_across_without_hydrogen": {"atoms": "Se–O", "angstrom": 2.99}, "hydrogens_on_no_anion": 0, "oxygens_with_two_or_more_hydrogens": 0, "quench_ps": 15.0, "structure_from_learned_potential": {"lattice_angstrom": [[11.424, 0.0, 0.0], [-5.712, 9.894, 0.0], [0.0, 0.0, 24.913]], "sites_fractional": [["W", 0.1721, 0.662, 0.0655], ["Se", 0.8395, 0.3277, 0.9992], ["Se", 0.8391, 0.3292, 0.1324], ["W", 0.3388, 0.9962, 0.0656], ["Se", 0.0055, 0.6622, 0.9989], ["Se", 0.0055, 0.6616, 0.1322], ["W", 0.1741, 0.162, 0.0668], ["Se", 0.8397, 0.83, 0.999], ["Se", 0.8389, 0.8277, 0.1328], ["W", 0.3394, 0.4949, 0.0657], ["Se", 0.0077, 0.1617, 0.0008], ["Se", 0.0063, 0.1623, 0.1331], ["W", 0.5052, 0.8282, 0.0659], ["Se", 0.1725, 0.4949, 0.9991], ["Se", 0.1733, 0.4963, 0.1324], ["W", 0.5061, 0.329, 0.0656], ["Se", 0.1723, 0.9959, 0.9991], ["Se", 0.1725, 0.9946, 0.1331], ["W", 0.6737, 0.6618, 0.0653], ["Se", 0.3389, 0.3281, 0.9991], ["Se", 0.3405, 0.3297, 0.133], ["W", 0.8396, 0.9948, 0.0665], ["Se", 0.506, 0.6621, 0.9989], ["Se", 0.5072, 0.6612, 0.1315], ["W", 0.6723, 0.1621, 0.066], ["Se", 0.3394, 0.8289, 0.999], ["Se", 0.3378, 0.8292, 0.1318], ["W", 0.8385, 0.4953, 0.0654], ["Se", 0.5063, 0.1621, 0.999], ["Se", 0.5056, 0.1625, 0.1325], ["W", 0.0057, 0.8289, 0.0658], ["Se", 0.6725, 0.495, 0.9983], ["Se", 0.6726, 0.4955, 0.1323], ["W", 0.0065, 0.329, 0.0662], ["Se", 0.6724, 0.9943, 0.0003], ["Se", 0.6718, 0.995, 0.1327], ["Ti", 0.7527, 0.8609, 0.5586], ["Ti", 0.1555, 0.6095, 0.3745], ["Ti", 0.7484, 0.685, 0.4719], ["O", 0.5764, 0.0599, 0.8743], ["O", 0.5361, 0.1904, 0.6295], ["O", 0.2921, 0.4249, 0.2882], ["O", 0.3269, 0.6636, 0.3495], ["O", 0.9218, 0.8718, 0.5807], ["O", 0.5179, 0.1057, 0.4683], ["Y", 0.7608, 0.408, 0.5237], ["O", 0.3201, 0.9966, 0.6662], ["O", 0.6835, 0.2729, 0.7364], ["O", 0.0472, 0.2662, 0.6241], ["O", 0.4274, 0.1687, 0.7452], ["O", 0.1724, 0.7188, 0.4295], ["Ti", 0.4772, 0.7097, 0.4102], ["Ti", 0.6548, 0.6682, 0.3278], ["O", 0.6157, 0.7806, 0.6094], ["O", 0.4788, 0.5491, 0.3553], ["O", 0.0979, 0.8764, 0.3408], ["O", 0.6761, 0.0427, 0.7667], ["O", 0.2966, 0.3239, 0.5026], ["O", 0.849, 0.249, 0.8182], ["O", 0.3477, 0.651, 0.5712], ["O", 0.9581, 0.618, 0.6646], ["Ti", 0.496, 0.1323, 0.5595], ["Ti", 0.8354, 0.2012, 0.595], ["Ti", 0.9097, 0.3028, 0.4148], ["O", 0.0103, 0.0353, 0.3988], ["O", 0.7539, 0.316, 0.3961], ["O", 0.1187, 0.6467, 0.5386], ["O", 0.9633, 0.1911, 0.7234], ["O", 0.2819, 0.0576, 0.4195], ["Ti", 0.6787, 0.4187, 0.3853], ["Ti", 0.8005, 0.6327, 0.8013], ["O", 0.7858, 0.1027, 0.4461], ["O", 0.4897, 0.8655, 0.437], ["O", 0.9151, 0.2358, 0.3495], ["Ti", 0.0905, 0.3518, 0.6906], ["O", 0.1532, 0.4052, 0.5372], ["Ti", 0.116, 0.9646, 0.5514], ["Ti", 0.8875, 0.6895, 0.607], ["O", 0.164, 0.5376, 0.6524], ["O", 0.624, 0.8966, 0.5256], ["Y", 0.5236, 0.0574, 0.7031], ["Y", 0.9556, 0.0238, 0.661], ["O", 0.251, 0.1705, 0.3172], ["O", 0.845, 0.7252, 0.8658], ["O", 0.1045, 0.8571, 0.4967], ["O", 0.747, 0.5645, 0.3365], ["O", 0.8447, 0.0441, 0.5835], ["O", 0.9483, 0.4002, 0.7142], ["O", 0.8321, 0.8801, 0.4842], ["Ti", 0.3502, 0.3454, 0.3418], ["Y", 0.3439, 0.2025, 0.6656], ["O", 0.7324, 0.5014, 0.5981], ["O", 0.6882, 0.4579, 0.8088], ["O", 0.8983, 0.3853, 0.5882], ["O", 0.102, 0.4443, 0.4009], ["O", 0.8764, 0.6406, 0.5228], ["O", 0.3466, 0.5759, 0.4512], ["Ti", 0.9439, 0.7147, 0.3529], ["Ti", 0.2011, 0.2718, 0.5701], ["Ti", 0.3501, 0.4594, 0.7405], ["O", 0.6632, 0.476, 0.4518], ["Ti", 0.4012, 0.6038, 0.2915], ["O", 0.4737, 0.778, 0.7537], ["Ti", 0.6653, 0.8408, 0.7578], ["O", 0.4371, 0.5866, 0.6869], ["Ti", 0.0177, 0.6532, 0.4814], ["O", 0.7814, 0.7047, 0.6519], ["Ti", 0.0389, 0.5901, 0.7214], ["O", 0.4364, 0.9375, 0.5496], ["O", 0.0177, 0.6072, 0.3362], ["O", 0.9338, 0.4702, 0.4653], ["O", 0.0212, 0.2542, 0.4595], ["Ti", 0.1549, 0.8633, 0.6757], ["O", 0.5786, 0.6363, 0.2645], ["O", 0.0724, 0.9452, 0.7024], ["Y", 0.4177, 0.2531, 0.4601], ["O", 0.2096, 0.747, 0.7174], ["O", 0.4339, 0.4047, 0.7863], ["O", 0.7514, 0.1718, 0.658], ["Ti", 0.8199, 0.2216, 0.748], ["O", 0.1598, 0.113, 0.6107], ["Ti", 0.9504, 0.0616, 0.4616], ["O", 0.3124, 0.0721, 0.5377], ["Y", 0.7605, 0.3868, 0.6603], ["O", 0.6634, 0.6623, 0.5346], ["O", 0.3558, 0.3644, 0.6052], ["O", 0.6932, 0.1666, 0.544], ["O", 0.9515, 0.6294, 0.7715], ["Ti", 0.7296, 0.0783, 0.8457], ["Ti", 0.1608, 0.5423, 0.5777], ["Ti", 0.1641, 0.0423, 0.3689], ["O", 0.4989, 0.3208, 0.3703], ["O", 0.6384, 0.7043, 0.4227], ["Ti", 0.5496, 0.344, 0.7598], ["O", 0.7318, 0.9093, 0.8318], ["O", 0.2314, 0.307, 0.7042], ["O", 0.2217, 0.511, 0.7472], ["O", 0.0976, 0.8279, 0.6054], ["Y", 0.3135, 0.9132, 0.4718], ["O", 0.0753, 0.0911, 0.5143], ["O", 0.5601, 0.4088, 0.6913], ["O", 0.7616, 0.916, 0.7027], ["O", 0.7071, 0.7051, 0.7701], ["Ti", 0.6237, 0.0267, 0.4796], ["Ti", 0.2121, 0.3978, 0.4613], ["Ti", 0.4808, 0.817, 0.5834], ["O", 0.4422, 0.8439, 0.6552], ["O", 0.5819, 0.7977, 0.338], ["O", 0.8477, 0.1149, 0.9021], ["Y", 0.5713, 0.5621, 0.6223], ["O", 0.8434, 0.8133, 0.3273], ["O", 0.5415, 0.2974, 0.5328], ["O", 0.2662, 0.315, 0.4044], ["Ti", 0.3522, 0.6964, 0.7015], ["O", 0.909, 0.6997, 0.423], ["O", 0.3653, 0.6863, 0.2364], ["H", 0.6227, 0.8922, 0.3294], ["H", 0.8809, 0.9022, 0.3436], ["H", 0.0023, 0.2612, 0.3346], ["H", 0.4324, 0.7452, 0.2111], ["H", 0.9308, 0.1989, 0.8974], ["H", 0.5606, 0.0952, 0.9069], ["H", 0.8835, 0.7049, 0.8963], ["H", 0.774, 0.87, 0.8533]]}, "structure_after_r2scan": {"lattice_angstrom": [[11.424, 0.0, 0.0], [-5.712, 9.894, 0.0], [0.0, 0.0, 24.913]], "sites_fractional": [["W", 0.1925, 0.6764, 0.0712], ["Se", 0.8594, 0.3432, 0.0041], ["Se", 0.8597, 0.3438, 0.1385], ["W", 0.3592, 0.0113, 0.071], ["Se", 0.026, 0.677, 0.0042], ["Se", 0.026, 0.6768, 0.1383], ["W", 0.1941, 0.1774, 0.0718], ["Se", 0.86, 0.8446, 0.0042], ["Se", 0.8595, 0.8434, 0.1384], ["W", 0.3598, 0.5106, 0.0713], ["Se", 0.0276, 0.1771, 0.0052], ["Se", 0.0265, 0.1774, 0.1386], ["W", 0.5263, 0.8433, 0.0714], ["Se", 0.193, 0.5102, 0.0041], ["Se", 0.1924, 0.5098, 0.1382], ["W", 0.5268, 0.3446, 0.0712], ["Se", 0.1927, 0.011, 0.0042], ["Se", 0.193, 0.0104, 0.1387], ["W", 0.6934, 0.6772, 0.071], ["Se", 0.3596, 0.3438, 0.0043], ["Se", 0.3608, 0.3447, 0.1387], ["W", 0.8593, 0.0103, 0.0715], ["Se", 0.5264, 0.6771, 0.004], ["Se", 0.5273, 0.677, 0.1379], ["W", 0.6932, 0.1768, 0.0715], ["Se", 0.3596, 0.8438, 0.0043], ["Se", 0.3592, 0.8451, 0.1373], ["W", 0.8593, 0.51, 0.0712], ["Se", 0.5268, 0.1774, 0.0043], ["Se", 0.5263, 0.1777, 0.1382], ["W", 0.0266, 0.8442, 0.0713], ["Se", 0.6934, 0.5106, 0.004], ["Se", 0.6932, 0.511, 0.1384], ["W", 0.0263, 0.344, 0.0713], ["Se", 0.6919, 0.0092, 0.0049], ["Se", 0.6927, 0.01, 0.1387], ["Ti", 0.7492, 0.8583, 0.5567], ["Ti", 0.1519, 0.6053, 0.373], ["Ti", 0.744, 0.6808, 0.4698], ["O", 0.5809, 0.0615, 0.8733], ["O", 0.5352, 0.193, 0.6285], ["O", 0.2879, 0.4178, 0.2863], ["O", 0.3238, 0.6587, 0.3489], ["O", 0.9154, 0.866, 0.5787], ["O", 0.5123, 0.1017, 0.4662], ["Y", 0.7531, 0.4012, 0.522], ["O", 0.3239, 0.9902, 0.66], ["O", 0.6806, 0.275, 0.7337], ["O", 0.0452, 0.2643, 0.6235], ["O", 0.422, 0.1565, 0.7429], ["O", 0.167, 0.7127, 0.4286], ["Ti", 0.4701, 0.7027, 0.4076], ["Ti", 0.649, 0.6601, 0.3269], ["O", 0.6135, 0.7788, 0.6076], ["O", 0.4714, 0.5447, 0.3545], ["O", 0.0941, 0.8696, 0.3398], ["O", 0.6786, 0.0464, 0.765], ["O", 0.2894, 0.3171, 0.5002], ["O", 0.8504, 0.2503, 0.8181], ["O", 0.3492, 0.6448, 0.5665], ["O", 0.9465, 0.6087, 0.6622], ["Ti", 0.4885, 0.1264, 0.5592], ["Ti", 0.8302, 0.1961, 0.5927], ["Ti", 0.9042, 0.298, 0.4126], ["O", 0.0034, 0.0295, 0.3957], ["O", 0.747, 0.3086, 0.3954], ["O", 0.1159, 0.6436, 0.5376], ["O", 0.9613, 0.1956, 0.7223], ["O", 0.2742, 0.0521, 0.4189], ["Ti", 0.6727, 0.4121, 0.3839], ["Ti", 0.7768, 0.6287, 0.8008], ["O", 0.7801, 0.0985, 0.4444], ["O", 0.4845, 0.8597, 0.4355], ["O", 0.9094, 0.2318, 0.3471], ["Ti", 0.0939, 0.3571, 0.6897], ["O", 0.1462, 0.3998, 0.5339], ["Ti", 0.1075, 0.9592, 0.5494], ["Ti", 0.8788, 0.6837, 0.6056], ["O", 0.1654, 0.5323, 0.6489], ["O", 0.6219, 0.8955, 0.5241], ["Y", 0.5237, 0.0538, 0.7015], ["Y", 0.9594, 0.0349, 0.6609], ["O", 0.2471, 0.1632, 0.316], ["O", 0.8181, 0.7242, 0.8641], ["O", 0.0987, 0.8505, 0.4956], ["O", 0.7425, 0.5581, 0.3357], ["O", 0.8434, 0.0413, 0.5826], ["O", 0.9516, 0.4071, 0.7158], ["O", 0.8267, 0.8736, 0.4815], ["Ti", 0.3446, 0.3384, 0.3393], ["Y", 0.3326, 0.1903, 0.664], ["O", 0.7205, 0.4927, 0.5973], ["O", 0.6745, 0.4524, 0.8074], ["O", 0.8913, 0.38, 0.5864], ["O", 0.0962, 0.4393, 0.3995], ["O", 0.87, 0.6328, 0.5219], ["O", 0.3406, 0.5699, 0.4489], ["Ti", 0.9392, 0.7085, 0.3517], ["Ti", 0.1968, 0.2692, 0.5675], ["Ti", 0.3615, 0.4501, 0.734], ["O", 0.6579, 0.4694, 0.4504], ["Ti", 0.3978, 0.5971, 0.2891], ["O", 0.4715, 0.7908, 0.7508], ["Ti", 0.6608, 0.844, 0.7561], ["O", 0.4409, 0.5949, 0.683], ["Ti", 0.0125, 0.6468, 0.4803], ["O", 0.7726, 0.6959, 0.6508], ["Ti", 0.0216, 0.5936, 0.723], ["O", 0.4323, 0.9333, 0.5469], ["O", 0.0116, 0.5996, 0.3354], ["O", 0.9287, 0.4643, 0.4641], ["O", 0.0156, 0.2474, 0.4565], ["Ti", 0.1575, 0.8653, 0.6731], ["O", 0.5718, 0.6228, 0.2636], ["O", 0.0929, 0.9668, 0.6987], ["Y", 0.4124, 0.2483, 0.4581], ["O", 0.1959, 0.7394, 0.7158], ["O", 0.4146, 0.3852, 0.7886], ["O", 0.7486, 0.1676, 0.6561], ["Ti", 0.8188, 0.2242, 0.7485], ["O", 0.1532, 0.1098, 0.6067], ["Ti", 0.9433, 0.0559, 0.4585], ["O", 0.3055, 0.066, 0.5367], ["Y", 0.7604, 0.381, 0.6569], ["O", 0.6594, 0.6581, 0.5331], ["O", 0.3507, 0.3607, 0.6026], ["O", 0.6864, 0.1609, 0.5431], ["O", 0.9326, 0.6389, 0.7694], ["Ti", 0.7349, 0.0796, 0.8463], ["Ti", 0.1631, 0.5401, 0.5748], ["Ti", 0.1581, 0.036, 0.3673], ["O", 0.4931, 0.3141, 0.369], ["O", 0.6322, 0.6959, 0.4207], ["Ti", 0.5337, 0.3326, 0.7604], ["O", 0.7337, 0.9104, 0.8282], ["O", 0.2276, 0.3007, 0.7004], ["O", 0.2357, 0.5077, 0.7433], ["O", 0.0901, 0.8238, 0.6049], ["Y", 0.3077, 0.9085, 0.4702], ["O", 0.0668, 0.0829, 0.511], ["O", 0.5187, 0.4022, 0.6948], ["O", 0.7661, 0.9155, 0.7025], ["O", 0.678, 0.6921, 0.7679], ["Ti", 0.6164, 0.0215, 0.4769], ["Ti", 0.2052, 0.3918, 0.4581], ["Ti", 0.4769, 0.8129, 0.5813], ["O", 0.4337, 0.8352, 0.6516], ["O", 0.5777, 0.791, 0.3354], ["O", 0.8468, 0.1064, 0.9025], ["Y", 0.5619, 0.5576, 0.6183], ["O", 0.8372, 0.806, 0.3271], ["O", 0.5342, 0.2897, 0.5308], ["O", 0.2606, 0.3103, 0.4021], ["Ti", 0.3499, 0.6899, 0.701], ["O", 0.9043, 0.6933, 0.422], ["O", 0.3539, 0.6788, 0.2377], ["H", 0.6192, 0.8848, 0.3258], ["H", 0.8744, 0.8955, 0.3428], ["H", 0.9948, 0.2567, 0.3303], ["H", 0.3764, 0.7673, 0.2247], ["H", 0.9435, 0.1651, 0.9028], ["H", 0.5659, 0.0999, 0.9053], ["H", 0.8443, 0.7014, 0.8974], ["H", 0.765, 0.862, 0.8509]]}, "definitions": "The barrier for holes is the channel's valence edge less the insulator's, and that for electrons is the insulator's conduction edge less the channel's. By our own rule, the glass's valence edge passes over one filled level for every 20 anions, which in oxides usually puts it 0.2 to 0.7 eV under the highest, and with nitrogen can put it further. Its conduction edge passes over up to as many empty levels that are spread over fewer than ten atoms.", "run_times": ["r²SCAN and HSE06 on the channel in our DFT code, 2 runs (3 to 12 atoms): 24 to 45 s each on 16 vCPUs (AMD EPYC, Intel Xeon).", "melt, quench and vibrations of the glass with PET-MAD, 6 runs (116 atoms): 1,840 to 1,941 s each on 4 vCPUs (AMD EPYC).", "r²SCAN relaxation of the glass in our DFT code, 6 runs (116 atoms): 172 to 366 s each on 16 vCPUs (AMD EPYC).", "levels of the glass in our DFT code, once with HSE06 and twice with dielectric-dependent PBE0, 6 runs (116 atoms): 298 to 775 s each on 16 vCPUs (AMD EPYC, Intel Xeon).", "melt and quench of the film with PET-MAD, 16 runs (128 atoms): 1,199 to 2,497 s each on 4 vCPUs (AMD EPYC, Intel Xeon).", "relaxation of the sheet on the film with PET-MAD and D3, 16 runs (164 atoms): 363 to 885 s each on 4 vCPUs (AMD EPYC, Intel Xeon).", "r²SCAN+rVV10 relaxation of the stack in our DFT code, 16 runs (164 atoms): 93 to 292 s each on 16 vCPUs (AMD EPYC, Intel Xeon)."]}